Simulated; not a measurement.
{"formula": "Sc2Ir5InSi2", "space_group": "P4/mbm", "property": "plasma frequency and Fermi velocity", "method": {"name": "r²SCAN", "program": "The DFT code and BoltzTraP2 26.3.1", "known_error": "In our tests on 28 metals, its plasma frequencies missed the measured ones by 13% in the median and were mostly too high, most of all in the magnets Fe and FeSn, at 1.7 and 2.6 times the measured."}, "notes": ["BoltzTraP2 interpolated the bands from 190 irreducible k-points. The sums over the Fermi surface are at 300 K, without spin–orbit coupling. The plasma frequency is Drude's, unscreened. All electrons are taken to have one mean free path λ, which isn't calculated. Correlations that make electrons heavier are left out."], "caution": "Some of these results are doubtful; see the notes after them.", "values": {"plasma_frequency_eV": 4.03, "rms_fermi_velocity_1e5_m_per_s": 6.26, "resistivity_times_mean_free_path_1e-16_ohm_m2": 19.8, "lowest_plasma_frequency_eV": 1.63, "highest_plasma_frequency_eV": 6.58, "resistivity_times_mean_free_path_along_best_axis_1e-16_ohm_m2": 7.54, "resistivity_times_mean_free_path_along_worst_axis_1e-16_ohm_m2": 105}, "structure": {"cell": {"a": 9.476, "c": 3.502}, "sites": [["Sc", "4g", 0.1741, 0.6741, 0], ["Ir", "2c", 0, 0.5, 0.5], ["Ir", "8j", 0.0709, 0.2139, 0.5], ["In", "2a", 0, 0, 0], ["Si", "4g", 0.3754, 0.8754, 0]], "relaxed_in": "r²SCAN", "starting_structure": "a calculated one from the Alexandria database"}, "ground_state": {"method": "r²SCAN", "program": "dft", "energy_above_hull_meV_per_atom": 9, "magnetic_order": "none"}, "notes_on_the_results": {"notes": ["The plasma frequency is 1.63 eV in the ab plane and 6.58 along c, with a root mean square of 4.03. On their own k-mesh, these sums have 0.25 states per eV and atom at the Fermi level.", "The resistivity times λ is 105 × 10⁻¹⁶ Ω m² in the ab plane and 7.54 along c, with a harmonic mean of 19.8.", "Its free electrons move almost only along one direction. Such a metal often opens a gap by a Peierls distortion, which needs a larger cell or less symmetry than the relaxation allows."]}, "run_times": {"this_property": ["r²SCAN single point with band energies, 5 runs (20 atoms, 144 k-points): from 11 s (bands at 36 k-points) to 45 s (bands at 320 k-points) on 16 vCPUs (AMD EPYC), summing to 2.2 min.", "BoltzTraP2, band interpolation and Boltzmann transport, 3 runs (20 atoms, 11 bands): from 3 s (36 irreducible k-points) to 5 s (190 irreducible k-points) on 4 vCPUs (AMD EPYC), summing to 12 s.", "Together these used 35 vCPU-minutes."]}}